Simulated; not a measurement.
{"formula": "Au2In3Ga", "space_group": "P-4m2", "property": "plasma frequency and Fermi velocity", "method": {"name": "r²SCAN", "program": "The DFT code and BoltzTraP2 26.3.1", "known_error": "In our tests on 28 metals, its plasma frequencies missed the measured ones by 13% in the median and were mostly too high, most of all in the magnets Fe and FeSn, at 1.7 and 2.6 times the measured."}, "notes": ["BoltzTraP2 interpolated the bands from 356 irreducible k-points. The sums over the Fermi surface are at 300 K, without spin–orbit coupling. The plasma frequency is Drude's, unscreened. All electrons are taken to have one mean free path λ, which isn't calculated. Correlations that make electrons heavier are left out."], "structure": {"cell": {"a": 4.575, "c": 6.477}, "sites": [["Au", "2g", 0, 0.5, 0.2598], ["In", "1a", 0, 0, 0], ["In", "1b", 0.5, 0.5, 0], ["In", "1c", 0.5, 0.5, 0.5], ["Ga", "1d", 0, 0, 0.5]], "relaxed_in": "r²SCAN", "starting_structure": "a calculated one from the Open Quantum Materials Database"}, "values": {"plasma_frequency_eV": 7.22, "rms_fermi_velocity_1e5_m_per_s": 12.4, "resistivity_times_mean_free_path_1e-16_ohm_m2": 12.3, "lowest_plasma_frequency_eV": 7.19, "highest_plasma_frequency_eV": 7.24, "resistivity_times_mean_free_path_along_best_axis_1e-16_ohm_m2": 12.1, "resistivity_times_mean_free_path_along_worst_axis_1e-16_ohm_m2": 12.6}, "ground_state": {"method": "r²SCAN", "program": "dft", "energy_above_hull_meV_per_atom": 23, "magnetic_order": "none"}, "notes_on_the_results": {"notes": ["The plasma frequency is 7.24 eV in the ab plane and 7.19 along c, with a root mean square of 7.22. On their own k-mesh, these sums have 0.29 states per eV and atom at the Fermi level.", "The resistivity times λ is 12.1 × 10⁻¹⁶ Ω m² in the ab plane and 12.6 along c, with a harmonic mean of 12.3."]}, "run_times": {"this_property": ["r²SCAN single point with band energies, 2 runs (6 atoms, 360 k-points): 28 s (bands at 60 k-points) and 32 s (bands at 144 k-points) on 4 vCPUs (AMD EPYC).", "r²SCAN single point with band energies, 3 runs (6 atoms, 360 k-points): from 11 s (bands at 356 k-points) to 16 s (bands at 320 k-points) on 16 vCPUs (AMD EPYC), summing to 41 s.", "BoltzTraP2, band interpolation and Boltzmann transport, 3 runs (6 atoms, 6 bands): from 9 s (60 irreducible k-points) to 13 s (356 irreducible k-points) on 4 vCPUs (AMD EPYC), summing to 31 s.", "Together these used 17 vCPU-minutes."]}}